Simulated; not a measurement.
{"formula": "Ac2ScGaO6", "space_group": "Fm-3m", "property": "effective masses", "method": {"name": "r²SCAN without spin–orbit coupling or phonons, as the bare bands' conductivity masses, averaged over each edge's carriers at 300 K", "program": "The DFT code and BoltzTraP2 26.3.1", "known_error": "In our tests against HSE06 with spin–orbit coupling, r²SCAN's mean masses were 8% off for the electrons of 12 semiconductors and 13% off for the holes of nine, which were mostly too light."}, "notes": ["The distance to the next band is the least at one k-point, among the states within 0.1 eV of the edge.", "Coordinates of k are in the reciprocal axes of the conventional cell.", "The remaining notes are on the crystal's structure and ground state.", "The gap in r²SCAN is typically 20 to 30% too narrow, by our tests."], "values": {"electron_mass_mₑ": 0.48, "electron_density_of_states_mass_mₑ": 0.76, "effective_density_of_conduction_states_at_300_K_per_cm3": 1.6e+19, "conduction_bottom_at": "Γ", "distance_to_the_next_conduction_band_eV": 0.0, "hole_mass_mₑ": 1.2, "hole_density_of_states_mass_mₑ": 9.0, "effective_density_of_valence_states_at_300_K_per_cm3": 6.8e+20, "valence_top_at": "near k = (0.39, 0.39, 0)", "distance_to_the_next_valence_band_eV": 0.0}, "structure": {"cell": {"a": 8.033}, "sites": [["Sc", "4a", 0, 0, 0], ["Ga", "4b", 0.5, 0.5, 0.5], ["Ac", "8c", 0.25, 0.25, 0.25], ["O", "24e", 0.2556, 0, 0]], "relaxed_in": "r²SCAN", "starting_structure": "a calculated one from the Alexandria database"}, "ground_state": {"method": "r²SCAN", "program": "dft", "energy_above_hull_meV_per_atom": 18, "magnetic_order": "none"}, "notes_on_the_results": {"notes": ["Two bands meet at the conduction bottom, to within 5 meV."]}, "run_times": {"this_property": ["r²SCAN single point with band energies, 3 runs (10 atoms, 4×4×4 k-mesh): from 5 s (bands at 1 k-point) to 21 s (bands at 129 k-points) on 4 vCPUs (Intel Xeon), summing to 33 s.", "r²SCAN single point with band energies, 4 runs (10 atoms, 4×4×4 k-mesh): from 14 s (bands at 260 k-points) to 18 s (bands at 320 k-points) on 16 vCPUs (Intel Xeon), summing to 63 s.", "BoltzTraP2, band interpolation and Boltzmann transport (10 atoms, 8 bands, 627 irreducible k-points): 22 s on 4 vCPUs (Intel Xeon).", "Together these used 20 vCPU-minutes."]}}